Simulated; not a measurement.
{"formula": "ZrFeGa", "space_group": "Imma", "property": "relaxed structure and formation energy", "method": {"name": "r²SCAN", "program": "dft", "known_error": "On magnetic metals in our tests, it missed measured formation enthalpies by 0.08 eV per atom and volumes by 2% on average. Its competing phases and elements may have used any of our builds. Put on one zero, their energies agreed within 0.13 meV per atom in nine of ten, but about one magnetic run in fifty ended in another state."}, "notes": ["A learned potential took the relaxation's first steps, and DFT finished it. No distortion of lower symmetry was looked for, except any that an order of spins or orbitals brings, so the crystal may be unstable against one.", "The hull is built from a list of measured and predicted phases of these elements, in the same method. Most of those were relaxed by a learned potential and then loosely by DFT, which in a few left the potential's cell as it was.", "In our tests the cohesive energies of 22 transition metals missed by 0.4 eV per atom on average, and a compound carries its elements' errors in proportion.", "The states at the Fermi level are averaged over about 0.1 eV.", "The formation energy is relative to ω-Zr (lower in r²SCAN than its usual form), ferromagnetic bcc Fe and α-Ga.", "r²SCAN puts the magnetic metals Cr, Fe and Co too low in energy beside many of their compounds, so one that has been made can seem unstable, most of all where that element is among its competing phases. In our tests, the formation energies of CoSb, Co₂P, Zr₂Co, HfCo₂, FeGe, FeSi and Cr₃Si lay about 0.1 to 0.2 eV per atom above measured ones, but those of Pt's alloys with Cr or Fe (CrPt₃, FePt, FePt₃ and Fe₃Pt) lay about as far below.", "r²SCAN can give a metal moments that are too large, or that the real one lacks, and can choose the wrong order."], "structure": {"cell": {"a": 5.079, "b": 5.23, "c": 7.173}, "sites": [["Zr", "4e", 0, 0.25, 0.6196], ["Fe", "4c", 0.25, 0.25, 0.25], ["Ga", "4a", 0, 0, 0]], "relaxed_in": "r²SCAN", "before_relaxation": {"source": "a calculated one from the Alexandria database", "space_group": "Imma", "cell": {"a": 5.086, "b": 5.244, "c": 7.071}, "sites": [["Zr", "4e", 0, 0.25, 0.6155], ["Fe", "4c", 0.25, 0.25, 0.25], ["Ga", "4a", 0, 0, 0]]}}, "values": {"formation_energy_eV_per_atom": -0.415, "energy_above_hull_meV_per_atom": 68, "cohesive_energy_eV_per_atom": 4.81, "band_gap_eV": 0.0, "states_at_fermi_level_per_eV_per_atom": 0.59, "unenhanced_sommerfeld_coefficient_mJ_per_K2_per_mol_of_atoms": 1.38, "density_g_per_cm3": 7.56, "volume_Å3_per_atom": 15.88, "magnetic_order": "ferrimagnetic", "kind_of_order_is_decided_in_this_method": true, "net_moment_μB_per_formula_unit": 1.45, "dimensions_of_bonding": 3, "is_polar": false, "nearest_neighbours_Å": {"Fe–Fe": 2.54, "Fe–Ga": 2.56, "Zr–Fe": 2.94}, "neighbours": {"Zr": "6 Fe (2 at 2.94 and 4 at 3.05 Å), 6 Ga (4 at 2.98 and 2 at 3.03 Å) and 4 Zr (2 at 3.13 and 2 at 3.15 Å)", "Fe": "2 Fe at 2.54 Å, 4 Ga at 2.56 Å and 6 Zr (2 at 2.94 and 4 at 3.05 Å) [icosahedron]", "Ga": "4 Fe at 2.56 Å, 2 Ga at 2.62 Å and 6 Zr (4 at 2.98 and 2 at 3.03 Å) [icosahedron]"}, "lowest_mixture_of_other_formulas": [{"formula": "ZrGa", "space_group": "I4_1/amd", "share_of_atoms": 0.667, "formation_energy_eV_per_atom": -0.724, "structure_is_from": "the Materials Project"}, {"formula": "Fe", "share_of_atoms": 0.333}], "energy_above_that_mixture_meV_per_atom": 68}, "notes_on_the_results": {"notes": ["Another structure of this formula, one built by analogy with a form of ZrNiGa, in space group P-62m, lies 114 meV per atom above the crystal."]}, "run_times": {"relaxation_and_ground_state": ["The learned potential PET-OMat, first guess at the structure, which DFT may not use (6 atoms): 9 s on 4 vCPUs (AMD EPYC).", "r²SCAN single point, 2 runs (6 atoms, spin-polarised): 20 s (5×5×5 k-mesh) and 40 s (8×8×8 k-mesh, light settings) on 4 vCPUs (AMD EPYC).", "r²SCAN relaxation, 4 runs (spin-polarised): from 13 s (6 atoms, 432 k-points, 6 steps) to 45 s (24 atoms, 120 k-points, 4 steps) on 16 vCPUs (AMD EPYC), summing to 1.7 min.", "r²SCAN single point, 3 runs (6 atoms, 8×8×8 k-mesh, light settings): from 11 s to 23 s (spin-polarised) on 4 vCPUs (AMD EPYC), summing to 50 s.", "r²SCAN single point, 12 runs (spin-polarised): from 10 s (12 atoms, 256 k-points, light settings) to 69 s (24 atoms, 256 k-points) on 16 vCPUs (AMD EPYC), summing to 4.2 min.", "r²SCAN single point with band energies (6 atoms, 1,024 k-points, bands at 371 k-points, spin-polarised): 22 s on 16 vCPUs (AMD EPYC).", "Together these used 1.8 vCPU-hours."]}}